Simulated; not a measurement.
{"formula": "NiMn2Te6", "space_group": "P-31m", "property": "one free layer's structure and bands, and the energy to peel it off the crystal", "method": {"name": "r²SCAN+rVV10", "program": "dft", "known_error": "Layers with moments or a Hubbard U are all but untested against measurement, and in our tests of r²SCAN+rVV10 on others its exfoliation energies lay within the wide scatter of measurements for three crystals and 35% under the one measurement for a fourth, and of gapless layers only graphene has been compared, whose work function it put 0.3 eV too low."}, "notes": ["Energies are for each Å² that the layer has in the crystal.", "The layer's values leave out spin–orbit coupling.", "The free layer keeps the order of spins that it has within the crystal, and no other was tried.", "r²SCAN can give a metal moments that the real one lacks, so the layer's may be false, and so may the bands that it has with them.", "The shortest contact between the crystal's layers is Te–Te.", "The layer was relaxed with about 14 Å of vacuum between its images, keeping its symmetry, and wasn't tested for distortions or unstable vibrations. Its cell is converged to about 0.3% by its stress, with any steps made between relaxations in fixed cells.", "The space group and the ground state are the bulk crystal's, as are the sizes of the errors in the later notes, though their warnings about the method hold for the layer too.", "The remaining notes are on the crystal's structure and ground state.", "r²SCAN+rVV10 can give a metal moments that are too large, or that the real one lacks, and can choose the wrong order."], "caution": "Some of these results are doubtful; see the notes after them.", "values": {"exfoliation_energy_meV_per_Å2": 24.5, "exfoliation_energy_meV_per_atom": 108, "exfoliation_energy_from_a_better_stacking_meV_per_Å2": 25.3, "layer_band_gap_eV": 0.0, "layer_states_at_fermi_level_per_eV_per_atom": 0.41, "layer_work_function_eV": 4.83, "layer_magnetic_order": "ferromagnetic", "layer_net_moment_μB_per_formula_unit": 6.47, "layer_thickness_between_outermost_nuclei_Å": 3.06, "layer_strain_when_freed_percent": -4.0, "layer_spacing_in_the_crystal_Å": 5.75, "shortest_contact_between_layers_Å": 3.62}, "structure": {"free_layer": {"layer_group_in_its_standard_setting": "p-31m", "cell": {"a": 6.497, "b": 6.497, "gamma": 120.0}, "columns": ["element", "x", "y", "height_Å", "moment_within_its_sphere_μB"], "atoms": [["Ni", 0.0, 0.0, 0.0, 0.14], ["Mn", 0.3333, 0.6667, 0.0, 3.54], ["Mn", 0.6667, 0.3333, 0.0, 3.54], ["Te", 0.0, 0.3193, -1.531, -0.1], ["Te", 0.3193, 0.0, -1.531, -0.1], ["Te", 0.6807, 0.6807, -1.531, -0.1], ["Te", 0.0, 0.6807, 1.531, -0.1], ["Te", 0.3193, 0.3193, 1.531, -0.1], ["Te", 0.6807, 0.0, 1.531, -0.1]], "relaxed_in": "r²SCAN+rVV10"}, "bulk_crystal": {"cell": {"a": 6.765, "c": 5.751}, "sites": [["Ni", "1a", 0, 0, 0], ["Mn", "2c", "1/3", "2/3", 0], ["Te", "6k", 0.3212, 0, 0.2485]], "relaxed_in": "r²SCAN+rVV10", "starting_structure": "a calculated one from the Alexandria database"}}, "ground_state": {"method": "r²SCAN+rVV10", "program": "dft", "energy_above_hull_meV_per_atom": 36, "magnetic_order": "ferromagnetic"}, "notes_on_the_results": {"notes": ["By an estimate from runs of rigid layers, the crystal would gain 0.7 meV/Å² by sliding its layers to another stacking."]}, "run_times": {"this_property": ["r²SCAN+rVV10 single point, 8 runs (9 atoms, spin-polarised): from 10 s (64 k-points, cell with vacuum) to 64 s (768 k-points) on 16 vCPUs (AMD EPYC), summing to 4.3 min.", "r²SCAN+rVV10 relaxation in a fixed cell, 4 runs (9 atoms, 64 k-points, spin-polarised, cell with vacuum, 4 steps): 12 to 15 s each on 16 vCPUs (AMD EPYC), summing to 52 s.", "r²SCAN+rVV10 single point with band energies (9 atoms, 81 k-points, bands at 50 k-points, spin-polarised, cell with vacuum): 32 s on 16 vCPUs (AMD EPYC).", "Together these used 91 vCPU-minutes."]}}